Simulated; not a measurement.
{"formula": "Sc2CoGaC", "space_group": "P4/mmm", "property": "magnetocrystalline anisotropy and orbital moments", "method": {"name": "r²SCAN with spin–orbit coupling, in the projected form, by second variation, summed by tetrahedra", "program": "dft", "known_error": "On 20 ferromagnetic metals in our tests, given their measured structures and orders, it had the measured easy direction for 16 and the anisotropy constant within a factor of two for 10, but another order can reverse its sign. r²SCAN has no unique form for spins that can tilt. On 60 random magnets with small cells, in the DFT code but with smearing, older PAW data and coarser k-meshes, the spin–orbit part in its multicollinear form, which we trust less, differed from the projected form's by a median of 21%, and had the other sign for 6. In the projected form, second variation came within 10% of self-consistent runs for 56 of the 58 of those that had both."}, "notes": ["The anisotropy is for 0 K, and includes the dipolar energy. We haven't tested the orbital moments against measurements.", "The remaining notes are on the crystal's structure and ground state.", "r²SCAN puts the magnetic metals Cr, Fe and Co too low in energy beside many of their compounds, so one that has been made can seem unstable, most of all where that element is among its competing phases.", "r²SCAN can give a metal moments that are too large, or that the real one lacks, and can choose the wrong order."], "values": {"anisotropy_constant_MJ_per_m3": 0.33, "anisotropy_energy_meV_per_magnetic_atom": 0.15, "easy_axis": "c", "direction_is_clear_of_the_k_point_error": true, "orbital_moments_μB": {"spins along c": {"Sc": 0.003, "Co": 0.076, "C": -0.003}, "spins along a": {"Sc": -0.002, "Co": 0.055, "C": 0.004}}}, "structure": {"cell": {"a": 4.509, "c": 3.738}, "sites": [["Sc", "2e", 0, 0.5, 0.5], ["Co", "1a", 0, 0, 0], ["Ga", "1c", 0.5, 0.5, 0], ["C", "1b", 0, 0, 0.5]], "relaxed_in": "r²SCAN", "starting_structure": "a calculated one from the Alexandria database"}, "ground_state": {"method": "r²SCAN", "program": "dft", "energy_above_hull_meV_per_atom": 55, "magnetic_order": "antiferromagnetic"}, "notes_on_the_results": {"notes": ["In the calculated order, spins are parallel out to 3.74 Å, and opposed in half of the Co–Co pairs at 4.51 Å and in half at 5.86 Å. The real crystal's pattern can be another.", "Spin–orbit coupling is added to the collinear state by second variation. In r²SCAN the spin moments within atomic spheres are Co ±1.57, C ±0.09 μB.", "The easiest direction is c. Spins along a cost 0.155 meV per magnetic atom more, and along b, the hardest, 0.156. The barrier between the first two is K = 0.326 MJ/m³, to within about 0.004 from the k-points and how they are summed. The order has less symmetry than the crystal, and this is for the domain whose spins are reversed by the shortest step along b and kept by that along a.", "In meV per magnetic atom, the energy along a less that along c is made of +0.147 from spin–orbit coupling in second variation with smearing, −0.003 from removing the smearing and +0.011 from the dipolar fields between the atoms (without a sample's shape). Half the change in each element's spin–orbit energy is Sc +0.002, Co +0.167, Ga −0.021, C −0.006. That splits what two elements cause together equally between them, and would add up to the first part if second order were exact.", "Orbital moments are means over a site's atoms, projected on orthogonalised (Löwdin) atomic orbitals, in second variation, and positive where parallel to the atom's spin.", "The dipolar part is summed over the spin density of the run without spin–orbit coupling. It leaves out each atom's field on itself, taking an atom to be all the points that lie nearest to it. With touching spheres as the atoms, it would be +0.008 meV per magnetic atom, in place of +0.011.", "In its projected form, r²SCAN sees the spin density only along the direction that is being tested, so a tilt of the spins away from that direction has no exchange field.", "The finest k-mesh has 2,048 points. The directions' energies are summed on it by tetrahedra, which have no smearing but converge more slowly with the k-mesh. The density, the spin and orbital moments and the elements' shares have a Gaussian smearing of 0.1 eV. The PAW data and the cutoff, of 561 eV, are the defaults of the DFT code."]}, "run_times": {"this_property": ["r²SCAN single point (10 atoms, 256 k-points, spin-polarised): 84 s on 4 vCPUs (Intel Xeon).", "NumPy and SciPy, dipolar sum over the spin density: 16 s on 4 vCPUs (Intel Xeon).", "r²SCAN single point with force-theorem magnetic anisotropy, continued from the converged state, 2 runs (10 atoms, 256 k-points, spin-polarised): 3.6 min and 11 min (2,048-point k-mesh for the non-self-consistent bands) on 4 vCPUs (Intel Xeon).", "Together these used 63 vCPU-minutes."]}}